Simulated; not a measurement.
{"formula": "K2PtO2", "space_group": "Cmc2_1", "property": "effective masses", "method": {"name": "r²SCAN without spin–orbit coupling or phonons, as the bare bands' conductivity masses, averaged over each edge's carriers at 300 K", "program": "The DFT code and BoltzTraP2 26.3.1"}, "notes": ["A carrier's mass is the harmonic mean over directions.", "The distance to the next band is the least at one k-point, among the states within 0.1 eV of the edge.", "Spin–orbit coupling on its heavy atoms can change the masses markedly.", "Values are capped at 50 mₑ. A heavier mass is only rough, and the interpolation's noise can make it far too light.", "Coordinates of k are in the reciprocal axes of the conventional cell.", "The remaining notes are on the crystal's structure and ground state.", "In our tests on compounds of Rh, Ir, Pd, Pt or Au with oxygen or a halogen, the gap in r²SCAN was typically 30 to 50% narrower than HSE06's, which may itself be too wide."], "caution": "Some of these results are doubtful; see the notes after them.", "values": {"electron_mass_mₑ": 3.4, "electron_masses_by_direction_mₑ": {"along a": 1.4, "along c": 6.5, "along b": 20}, "electron_density_of_states_mass_mₑ": 9.5, "effective_density_of_conduction_states_at_300_K_per_cm3": 7.3e+20, "conduction_bottom_at": "near k = (0.3, 0, 0)", "distance_to_the_next_conduction_band_eV": 0.0, "hole_mass_mₑ": 2.4, "hole_masses_by_direction_mₑ": {"along a": 0.91, "along c": 7.8, "along b": "over 50"}, "hole_density_of_states_mass_mₑ": 7.3, "effective_density_of_valence_states_at_300_K_per_cm3": 4.9e+20, "valence_top_at": "zone-boundary point k = (0.5, 0.5, 0)", "distance_to_the_next_valence_band_eV": 0.0}, "structure": {"cell": {"a": 3.191, "b": 11.028, "c": 9.519}, "sites": [["K", "4a", 0, 0.1063, 0], ["K", "4a", 0, 0.3501, 0.1777], ["Pt", "4a", 0, 0.3804, 0.8425], ["O", "4a", 0, 0.0255, 0.2599], ["O", "4a", 0, 0.2108, 0.4313]], "relaxed_in": "r²SCAN", "starting_structure": "a calculated one from the Open Quantum Materials Database"}, "ground_state": {"method": "r²SCAN", "program": "dft", "energy_above_hull_meV_per_atom": 0, "magnetic_order": "none"}, "notes_on_the_results": {"notes": ["Holes, whose edge lies at the zone-boundary point k = (0.5, 0.5, 0): 0.91 mₑ along a, 7.80 along c and 93 along b, with a harmonic mean of 2.41. Their density-of-states mass, with all bands and valleys, is 7.26 mₑ. At the edge's own wavevector, the next band lies 0.13 eV lower. Among the states within 0.1 eV of the edge, that vertical distance falls to zero."], "on_the_method": {"known_error": "We have no test on bands as narrow as its electrons', whose masses depend strongly on the functional, and whose real carriers often hop as small polarons."}}, "run_times": {"this_property": ["r²SCAN single point with band energies, 2 runs (10 atoms, 80 k-points): 12 s (bands at 2 k-points) and 24 s (bands at 68 k-points) on 4 vCPUs (Intel Xeon).", "r²SCAN single point with band energies, 4 runs (10 atoms, 80 k-points): from 11 s (bands at 254 k-points) to 24 s (bands at 320 k-points) on 16 vCPUs (Intel Xeon), summing to 68 s.", "BoltzTraP2, band interpolation and Boltzmann transport (10 atoms, 4 bands, 562 irreducible k-points): 5 s on 4 vCPUs (AMD EPYC).", "Together these used 21 vCPU-minutes."]}}